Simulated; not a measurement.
{"formula": "Co(C8H12N2)(SO4)", "space_group": "Pmc2_1", "property": "a calculation that gave no result", "of": {"calculation": "the electrons' response", "settings": {"functional": "hse06"}}, "method": {"name": "the electrons' response in HSE06, for the crystal as relaxed in r²SCAN+rVV10", "program": "dft"}, "notes": ["The remaining notes are on the crystal's structure and ground state.", "Without a U, the gap in r²SCAN+rVV10 of a compound with moments on an open d shell can be several times too narrow.", "r²SCAN+rVV10 can choose the wrong magnetic order, or give one to a crystal that really has none."], "caution": "The crystal's structure or ground state is in some doubt; see the notes after the results.", "structure": {"cell": {"a": 10.743, "b": 4.759, "c": 9.691}, "sites": [["N", "4c", 0.3452, 0.045, 0], ["H", "2a", 0, 0.1376, 0.359], ["H", "2a", 0, 0.3933, 0.7125], ["H", "4c", 0.1997, 0.4199, 0.127], ["H", "4c", 0.215, 0.219, 0.4065], ["H", "4c", 0.2448, 0.0963, 0.8196], ["H", "4c", 0.335, 0.0146, 0.6002], ["H", "4c", 0.3685, 0.2528, 0.0042], ["Co", "2b", 0.5, 0.151, 0.4141], ["C", "2a", 0, -0.0292, 0.4356], ["C", "2a", 0, 0.4443, 0.1338], ["C", "4c", 0.1133, 0.131, 0.9839], ["C", "4c", 0.1129, 0.3405, 0.0846], ["C", "4c", 0.2295, 0.0059, 0.9221], ["O", "2b", 0.5, 0.106, 0.7448], ["O", "2b", 0.5, 0.4644, 0.5735], ["O", "4c", 0.3892, 0.4549, 0.2903], ["S", "2b", 0.5, 0.4148, 0.7249]], "relaxed_in": "r²SCAN+rVV10", "starting_structure": "a measured one from the Crystallography Open Database"}, "ground_state": {"method": "r²SCAN+rVV10", "program": "dft", "energy_above_hull_meV_per_atom": 163, "magnetic_order": "ferromagnetic", "kind_of_order_is_decided_in_this_method": false}, "notes_on_the_results": {"notes": ["The electrons, or their response, did not reach self-consistency.", "The remaining notes are on the crystal's structure and ground state.", "The magnetic order is undecided, since the lowest states are too close to rank with confidence."]}, "run_times": {"this_calculation": ["HSE06 single point (56 atoms, 8 k-points, spin-polarised): 1.7 min on 16 vCPUs (Intel Xeon).", "HSE06 DFPT permittivity and Born charges with their ground state, stopped by an error, 2 runs (56 atoms, 8 k-points, spin-polarised): 12 to 13 min each on 32 vCPUs (Intel Xeon).", "Together these used 14 vCPU-hours."]}}